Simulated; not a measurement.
{"guest": "Pd", "face": "IrAl(110)", "about": "Pd in place of Al, from the face inwards. That bears on whether it gathers at the face of a growing film of IrAl, or is buried in it. The face was cut from the crystal with a = 3.01 Å, with Al and Ir outermost.", "method": "Plane-wave PAW DFT in VASP 6.6.1, with its usual datasets at 450 eV. rev-vdW-DF2 made the structures, from the proposals of the learned potential PET-MAD. RPBE, BEEF-vdW and r²SCAN+rVV10 are single points on those, with all lengths scaled to each one's own lattice. The face is an ideal one, in a small cell with no other defect, and energies are electronic unless they say otherwise. The slab is Al24Ir24, 10.8 Å thick with its lowest 16 atoms held, in a cell of 0.51 nm² by 24.1 Å. Its k-mesh is 3×3 for structures and 5×5 for energies, which are extrapolated from a Gaussian smearing of 0.2 eV, and have a dipole correction. The slab's runs have no spin, and each state was tested for a magnet from one start in rev-vdW-DF2. Against rev-vdW-DF2's, lengths are +0.8% in RPBE, +0.5% in BEEF-vdW, -0.5% in r²SCAN+rVV10. The guest is counted from solid Pd, and the atom that it replaces from solid Al, which needn't be in equilibrium with this compound.", "search": "One Al atom was replaced in each of 3 of its planes. At each site, PET-MAD relaxed 32 starts up to 1.5 Å off the site, and DFT the lowest one or two that stayed within 2.4 Å of it and left the other atoms on theirs. Any structure in which whole planes of the film had slid was set aside, even if lower, since these values are for the unfaulted film. The guest may be lower between the atoms, on top of the face, or where a neighbour has filled the site, none of which is sought here, and nor is any barrier.", "known_errors": ["Our check against measurements, mostly quoted ones, had only lone atoms in pure metals, with no halogen and only two on a lattice site. It added the interstitials' zero-point energies. For the deepest H's energy against the enthalpy of solution in the bulk, in 14 cases (H), rev-vdW-DF2 was off by a mean 0.11 eV (24% of their mean size), and by 21% in the changes between them, which met our mark. The first figure is 42% in RPBE, 52% in BEEF-vdW and 23% in r²SCAN+rVV10. For the face's state against the deepest, beside the enthalpy of segregation, in 15 cases (C, S, Si and H), rev-vdW-DF2 was off by a mean 0.29 eV (23% of their mean size), and by 56% in the changes between them, which missed our mark. The first figure is 25% in RPBE, 25% in BEEF-vdW and 30% in r²SCAN+rVV10. Those on a lattice site were off by 0.70 eV (50%) and 0.75 eV (79%), against measurements that we had marked beforehand as weak.", "In random samples, the differences between a case's states and tops moved by a mean 0.01 eV (1% of their mean size) and at most 0.10 eV, in 174 cases, with two more k-points each way in rev-vdW-DF2. Lone atoms' formation energies then moved by a mean 0.01 eV (1% of their mean size) and at most 0.14 eV, in 171 cases. The Bader charges' grid wasn't tested.", "Our DFT code, a second code with its own datasets, differed on the energies between states and tops by a mean 0.02 eV (1% of their mean size) and at most 0.14 eV, in 122 cases, and in r²SCAN+rVV10 by a mean 0.02 eV (1% of their mean size) and at most 0.15 eV, in 122 cases. It didn't repeat the formation energies.", "On lattice sites, a larger slab moved those differences in rev-vdW-DF2 by a mean 0.11 eV (13% of their mean size) and at most 0.53 eV, in 18 cases, and the formation energies by a mean 0.09 eV (5% of their mean size) and at most 0.59 eV, in 20 cases.", "Between the atoms, a larger slab moved those differences in rev-vdW-DF2 by a mean 0.08 eV (4% of their mean size) and at most 0.37 eV, in 9 cases, and the formation energies by a mean 0.05 eV (4% of their mean size) and at most 0.20 eV, in 9 cases.", "With three times the starts, on the same potential, 1 of 119 states and 1 of 15 tops were new or over 0.05 eV lower."], "sites": [{"site_under_the_outermost_atoms_Å": 0.0, "the_guest_lies": "in the site", "formation_energy_eV": {"rev-vdW-DF2": 2.23, "RPBE": 2.05, "BEEF-vdW": 2.06, "r²SCAN+rVV10": 2.45, "range": "0.40 eV, 18% of their mean size", "signs": "agree"}, "energy_over_that_at_4.4_Å_eV": {"rev-vdW-DF2": -0.83, "RPBE": -1.0, "BEEF-vdW": -1.0, "r²SCAN+rVV10": -1.01, "range": "0.18 eV, 19% of their mean size", "signs": "agree"}, "in_rev-vdW-DF2": {"move_off_the_site_Å": 0.11, "height_over_the_clean_face's_outermost_atoms_Å": 0.11, "nearest_neighbours_Å": {"Ir": [2.71, 2.71, 2.71, 2.71, 2.85, 2.85], "Al": [2.9, 2.91, 3.18, 3.18]}, "bader_charge_e": -0.17, "largest_move_of_a_film_atom_Å": 0.11, "it_and_its_neighbours_Å": "Pd 0.00 0.00 0.11; Ir 0.04 2.68 -0.27; Ir 2.52 0.93 -0.27; Ir -0.04 -2.68 -0.27; Ir -2.52 -0.93 -0.27; Ir -1.22 0.86 -2.32; Ir 1.22 -0.86 -2.32; Al -2.37 1.68 -0.01; Al 2.37 -1.68 -0.01; Al 1.23 1.74 -2.25; Al -1.23 -1.74 -2.25"}}, {"site_under_the_outermost_atoms_Å": 2.2, "the_guest_lies": "in the site", "formation_energy_eV": {"rev-vdW-DF2": 2.97, "RPBE": 2.96, "BEEF-vdW": 3.02, "r²SCAN+rVV10": 3.35, "range": "0.39 eV, 13% of their mean size", "signs": "agree"}, "energy_over_that_at_4.4_Å_eV": {"rev-vdW-DF2": -0.09, "RPBE": -0.08, "BEEF-vdW": -0.05, "r²SCAN+rVV10": -0.11, "range": "0.06 eV, of values near zero", "signs": "agree"}, "in_rev-vdW-DF2": {"move_off_the_site_Å": 0.01, "height_over_the_clean_face's_outermost_atoms_Å": -2.23, "nearest_neighbours_Å": {"Ir": [2.59, 2.59, 2.65, 2.65, 2.65, 2.65, 2.7, 2.7], "Al": [2.99, 2.99, 2.99, 2.99, 3.04, 3.04]}, "bader_charge_e": -0.13, "largest_move_of_a_film_atom_Å": 0.11, "it_and_its_neighbours_Å": "Pd 0.00 0.00 -2.23; Ir 1.29 -0.91 -0.18; Ir -1.29 0.92 -0.18; Ir 2.50 0.87 -2.32; Ir -2.50 -0.87 -2.32; Ir 0.01 -2.65 -2.32; Ir -0.01 2.65 -2.32; Ir -1.25 0.88 -4.45; Ir 1.25 -0.89 -4.45; Al -2.44 1.73 -2.24; Al 2.44 -1.73 -2.24; Al 1.22 1.72 -4.36; Al -1.22 -1.72 -4.36; Al -1.22 -1.72 -0.04; Al 1.22 1.73 -0.04"}}, {"site_under_the_outermost_atoms_Å": 4.4, "the_guest_lies": "in the site", "formation_energy_eV": {"rev-vdW-DF2": 3.07, "RPBE": 3.04, "BEEF-vdW": 3.07, "r²SCAN+rVV10": 3.46, "range": "0.42 eV, 13% of their mean size", "signs": "agree"}, "in_rev-vdW-DF2": {"move_off_the_site_Å": 0.0, "height_over_the_clean_face's_outermost_atoms_Å": -4.39, "nearest_neighbours_Å": {"Ir": [2.64, 2.64, 2.67, 2.67, 2.67, 2.67, 2.67, 2.67], "Al": [2.96, 2.96, 2.98, 2.98, 3.01, 3.01]}, "bader_charge_e": -0.18, "largest_move_of_a_film_atom_Å": 0.1, "it_and_its_neighbours_Å": "Pd 0.00 0.00 -4.39; Ir -1.26 0.89 -2.25; Ir 1.26 -0.89 -2.25; Ir 0.01 2.67 -4.40; Ir -2.51 -0.90 -4.40; Ir 2.51 0.90 -4.40; Ir -0.01 -2.67 -4.40; Ir 1.25 -0.89 -6.57; Ir -1.26 0.89 -6.57; Al -2.42 1.71 -4.37; Al 2.42 -1.71 -4.37; Al 1.21 1.71 -6.50; Al -1.22 -1.72 -6.50; Al -1.21 -1.71 -2.24; Al 1.21 1.72 -2.24"}}], "run_times": ["rev-vdW-DF2 single points on a crystal at several volumes in VASP, 3 runs (1 to 2 atoms): 364 to 395 s each on 16 vCPUs (AMD EPYC).", "RPBE single points on a crystal at several volumes in VASP, 3 runs (1 to 2 atoms): 19 to 25 s each on 16 vCPUs (AMD EPYC).", "BEEF-vdW single points on a crystal at several volumes in VASP, 3 runs (1 to 2 atoms): 225 to 438 s each on 16 vCPUs (AMD EPYC, Intel Xeon).", "r²SCAN+rVV10 single points on a crystal at several volumes in VASP, 3 runs (1 to 2 atoms): 84 to 107 s each on 16 vCPUs (AMD EPYC).", "a search with the learned potential PET-MAD, 4 runs (48 atoms): 39 to 54 s each on 16 vCPUs (AMD EPYC).", "rev-vdW-DF2 relaxation of a slab in VASP, with the learned potential PET-MAD choosing the steps, 5 runs (48 atoms): 327 to 588 s each on 16 vCPUs (AMD EPYC).", "rev-vdW-DF2 single point on a slab in VASP, with Bader's charges by critic2, 4 runs (48 atoms): 282 to 478 s each on 16 vCPUs (AMD EPYC, Intel Xeon).", "RPBE, BEEF-vdW and r²SCAN+rVV10 single points on a slab in VASP, 4 runs (48 atoms): 1,348 to 1,961 s each on 16 vCPUs (AMD EPYC).", "rev-vdW-DF2 test for spin in VASP, 4 runs (48 atoms): 528 to 706 s each on 16 vCPUs (AMD EPYC, Intel Xeon)."]}